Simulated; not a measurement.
{"formula": "La4Cu4O4Se3S", "space_group": "P4mm", "property": "band gap", "method": {"name": "HSE06, without phonons or spin–orbit coupling, but for the values that name the coupling", "program": "dft", "known_error": "In our tests on 80 compounds of Cu or Ag, HSE06 missed the measured gap by 0.35 eV on average, and was usually too narrow."}, "notes": ["Whether the gap is direct is left open, since the calculated cell is nearly 2 copies of a smaller one, whose bands it folds together."], "structure": {"cell": {"a": 5.717, "c": 8.737}, "sites": [["La", "1a", 0, 0, 0.0003], ["La", "1b", 0.5, 0.5, 0.0017], ["La", "2c", 0.5, 0, 0.2855], ["Cu", "4d", 0.2642, 0.2642, 0.634], ["O", "4d", 0.2501, 0.2501, 0.1433], ["Se", "1a", 0, 0, 0.4802], ["Se", "2c", 0.5, 0, 0.806], ["S", "1b", 0.5, 0.5, 0.4736]], "relaxed_in": "r²SCAN", "starting_structure": "a calculated one from the Materials Project"}, "values": {"band_gap_eV": 2.76, "gap_type": null, "least_direct_gap_eV": null, "band_gap_with_spin_orbit_eV": 2.72}, "ground_state": {"method": "r²SCAN", "program": "dft", "energy_above_hull_meV_per_atom": 0, "band_gap_eV": 1.87, "magnetic_order": "none"}, "notes_on_the_results": {"notes": ["The gap with spin–orbit coupling is HSE06's, less the 0.04 eV that the coupling takes from the gap in r²SCAN on this structure."]}, "run_times": {"this_property": ["HSE06 single point with band energies (16 atoms, 32 k-points, bands at 1 k-point): 50 s on 16 vCPUs (AMD EPYC).", "r²SCAN+SOC single point with band energies (16 atoms, 36 k-points, with a search for the band edges over many further k-points): 60 s on 16 vCPUs (AMD EPYC).", "Together these used 29 vCPU-minutes.", "Of these, the runs added for a study of the band edges with spin–orbit coupling (methods run: r²SCAN+SOC) used 16 vCPU-minutes.", "A calculation may also rest on runs that weren't added for it."]}}